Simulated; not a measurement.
{"formula": "Cs2AgNbSe4", "space_group": "Fddd", "property": "electronic permittivity and Born charges", "method": {"name": "HSE06 perturbation theory, with the ions held, on the structure from r²SCAN+rVV10", "program": "dft", "known_error": "In our tests of HSE06 on 19 crystals without moments, the electronic permittivity was typically 2% from the measured one, and at worst 35% too low."}, "notes": ["The indices and the reflectance, at normal incidence, hold well below the gap and above the vibrations, and the polarisability is by Clausius and Mossotti's relation. A single permittivity is a mean over directions, and the single index and the reflectance follow from the mean electronic permittivity. The principal indices are listed lowest first, and the birefringence is their spread.", "Tensors have x along a and y in the plane of a and b, and a Born tensor is that of the atom at its site's listed position, with a row for each direction of the field.", "The structure's stability wasn't tested in HSE06.", "The remaining notes are on the crystal's structure and ground state.", "r²SCAN+rVV10 puts Cu's and Ag's filled d levels too high, so such a compound's gap is typically 0.6 to 1.1 eV too narrow, and can close."], "values": {"electronic_permittivity": 4.28, "refractive_index": 2.07, "principal_refractive_indices": [1.965, 2.014, 2.222], "birefringence": 0.257, "reflectance_below_the_gap": 0.121, "electronic_polarisability_Å3_per_formula_unit": 34.4, "electronic_permittivity_tensor": [[4.94, 0, 0], [0, 4.06, 0], [0, 0, 3.86]], "born_charges_e": [{"site": "Cs", "mean": 1.35, "tensor": [[1.21, 0.01, 0], [0.08, 1.45, 0], [0, 0, 1.38]]}, {"site": "Ag", "mean": 0.41, "tensor": [[0.43, 0, 0], [0, 0.4, 0], [0, 0, 0.4]]}, {"site": "Nb", "mean": 2.27, "tensor": [[3.34, 0, 0], [0, 2.01, 0], [0, 0, 1.47]]}, {"site": "Se", "mean": -1.35, "tensor": [[-1.55, 0.87, -0.72], [0.43, -1.33, 0.73], [-0.29, 0.62, -1.16]]}]}, "structure": {"origin_choice": 2, "cell": {"a": 6.097, "b": 14.423, "c": 25.071}, "sites": [["Cs", "16g", 0.125, 0.125, 0.4442], ["Ag", "8a", 0.125, 0.125, 0.125], ["Nb", "8b", 0.125, 0.125, 0.625], ["Se", "32h", 0.0965, 0.2761, 0.9316]], "relaxed_in": "r²SCAN+rVV10", "starting_structure": "a measured one from the Crystallography Open Database"}, "ground_state": {"method": "r²SCAN+rVV10", "program": "dft", "energy_above_hull_meV_per_atom": 0, "magnetic_order": "none"}, "run_times": {"this_property": ["HSE06 single point (16 atoms, 12 k-points): 24 s on 16 vCPUs (AMD EPYC).", "HSE06 DFPT permittivity and Born charges with their ground state (16 atoms, 12 k-points, further k-points of its own for the field's response): 2.0 min on 32 vCPUs (AMD EPYC).", "Together these used 70 vCPU-minutes."]}}